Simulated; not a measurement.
{"formula": "YGaO3", "space_group": "C2/c", "property": "dielectric response", "method": {"name": "r²SCAN perturbation theory, at 0 K", "program": "dft", "known_error": "In our tests against measurements, in r²SCAN, electronic permittivities of main-group and closed-shell compounds were typically 4% too high (65 crystals), and static ones under 20 were 4% off (85, mostly measured at room temperature)."}, "notes": ["The indices and the reflectance, at normal incidence, hold well below the gap and above the vibrations, and the polarisability is by Clausius and Mossotti's relation. A single permittivity is a mean over directions, and the single index and the reflectance follow from the mean electronic permittivity. The principal indices are listed lowest first, and the birefringence is their spread.", "Tensors have x along a and y in the plane of a and b, and a Born tensor is that of the atom at its site's listed position, with a row for each direction of the field. An element's sites are numbered in the structure's order.", "The listed frequencies are harmonic, at Γ and transverse, with each degenerate set given once. Stability away from Γ wasn't calculated.", "The remaining notes are on the crystal's structure and ground state.", "Another structure of this formula, one from the Materials Project in space group P6_3cm, lies 17 meV per atom below the crystal.", "The gap in r²SCAN is typically 20 to 30% too narrow, by our tests."], "caution": "The crystal's structure or ground state is in some doubt; see the notes after the results.", "structure": {"cell": {"a": 10.177, "b": 9.454, "c": 5.655, "beta": 101.61}, "sites": [["Y", "4e", 0, 0.0973, 0.25], ["Y", "4e", 0, 0.6925, 0.25], ["Ga", "8f", 0.2041, 0.4068, 0.2843], ["O", "8f", 0.1115, 0.1013, 0.6377], ["O", "8f", 0.1196, 0.258, 0.1169], ["O", "8f", 0.1442, 0.4416, 0.5726]], "relaxed_in": "r²SCAN", "starting_structure": "a calculated one from the Alexandria database"}, "values": {"static_permittivity": 12.4, "electronic_permittivity": 3.6, "ionic_permittivity": 8.77, "refractive_index": 1.9, "principal_refractive_indices": [1.868, 1.884, 1.935], "birefringence": 0.067, "reflectance_below_the_gap": 0.096, "electronic_polarisability_Å3_per_formula_unit": 7.38, "static_permittivity_tensor": [[12.2, 0, 0.5], [0, 12.7, 0], [0.5, 0, 12.1]], "electronic_permittivity_tensor": [[3.49, 0, 0.02], [0, 3.55, 0], [0.02, 0, 3.74]], "born_charges_e": [{"site": "Y1", "mean": 3.78, "tensor": [[3.36, 0, -0.05], [0, 4.1, 0], [-0.17, 0, 3.88]]}, {"site": "Y2", "mean": 3.8, "tensor": [[3.49, 0, -0.17], [0, 3.6, 0], [-0.01, 0, 4.3]]}, {"site": "Ga", "mean": 2.85, "tensor": [[2.96, 0.15, 0.16], [-0.04, 2.64, 0.1], [0.14, 0.02, 2.93]]}, {"site": "O1", "mean": -2.3, "tensor": [[-2.54, 0.02, -0.25], [0.05, -2.16, 0.09], [-0.19, 0, -2.2]]}, {"site": "O2", "mean": -2.21, "tensor": [[-1.89, -0.59, -0.21], [-0.64, -2.32, 0.01], [-0.27, 0.14, -2.43]]}, {"site": "O3", "mean": -2.12, "tensor": [[-1.96, -0.22, 0.42], [-0.29, -2.02, -0.25], [0.41, -0.25, -2.39]]}], "infrared_active_frequencies_cm-1": [95, 134, 148, 161, 165, 197, 214, 223, 250, 252, 265, 303, 318, 339, 344, 364, 400, 401, 465, 499, 536, 588, 607, 621, 680, 711, 717], "permittivity_that_each_adds": [0.03, 0.91, 1.32, 0.01, 0.12, 1.4, 0.06, 0.0, 0.02, 0.25, 0.01, 0.01, 0.17, 1.51, 1.39, 0.03, 0.18, 0.12, 0.47, 0.02, 0.01, 0.17, 0.38, 0.08, 0.05, 0.01, 0.03], "other_optical_frequencies_cm-1": [54, 83, 105, 133, 135, 142, 150, 192, 211, 237, 239, 272, 278, 281, 325, 328, 371, 371, 393, 393, 423, 465, 484, 522, 594, 601, 637, 647, 713, 737], "highest_polar_longitudinal_frequency_cm-1": 753}, "ground_state": {"method": "r²SCAN", "program": "dft", "energy_above_hull_meV_per_atom": 55, "magnetic_order": "none"}, "notes_on_the_results": {"notes": ["Of the 8.77 that the ions add to the mean permittivity, 1.51 comes from the vibration at 339 cm⁻¹ (kinetic energy 77% O and 17% Y), 1.40 from that at 197 cm⁻¹ (49% O, 35% Y and 17% Ga) and 1.39 from that at 344 cm⁻¹ (82% O and 12% Ga). The lowest vibration that adds 0.1 or more is at 134 cm⁻¹ (42% O, 33% Y and 25% Ga), and adds 0.91. The polar vibrations' mean frequency, weighted by what each adds and taken over inverse squares, is 214 cm⁻¹.", "The lowest optical vibration's kinetic energy is 52% Y, 35% Ga and 13% O, and the highest one's 95% O.", "The structure's symmetry forbids piezoelectricity.", "The remaining notes are on the crystal's structure and ground state.", "Another structure of this formula, one built by analogy in space group Pnma, lies 24 meV per atom below the crystal."]}, "run_times": {"this_property": ["r²SCAN DFPT Γ-point phonons, permittivity and Born charges with their ground state (20 atoms, 36 k-points, further k-points of its own for the field's response): 32 s on 16 vCPUs (AMD EPYC)."]}}